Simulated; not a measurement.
{"material": "amorphous Y₀.₉B₀.₁O₁.₅ on GaN", "family": "amorphous insulators on GaN and silicon carbide", "design": {"channel": "GaN", "host": "Y", "guest": "B", "share": 0.1, "nitrogen": 0}, "what": "one cell of amorphous Y₀.₉B₀.₁O₁.₅", "formula": "Y36B4O60", "method": "Quenched from the melt with the learned potential PET-MAD, which also gave the vibrations, and relaxed with its cell in r²SCAN (our DFT code). The gap with vibrations is from one snapshot, so its difference from the gap at rest is noisy. A gap is at Γ. It passes over one filled level for every 20 anions, and up to as many empty ones that are spread over fewer than ten atoms. The optical permittivity is from r²SCAN in VASP.", "check_against_measurements": {"summary": "Barriers for holes were compared with 18 photoemission values from three groups, mostly of simple oxides on GaN. A change of insulator within one group's values was 0.63 eV off, against 1.03 eV for predicting no change, but among the metal oxides alone it was hardly better than predicting no change. Barriers for electrons failed the same check (1.6 eV off, no better than no change), and oxynitrides, the interface's own dipole and the other properties are unchecked.", "properties": {"barrier for holes": {"bar": "missed, with an error in a change of 0.63 eV, where 0.5 was allowed and predicting no change gives 1.03", "least_change_taken_as_resolved": "0.65 eV"}}, "failed": {"barrier for electrons": "an error in a change of 1.63 eV, against a bar of 0.50 and 1.60 for predicting no change"}}, "known_limit": "Against 12 measured cases on GaN and SiC, ten of this method's conduction edges were within about 0.8 eV, as often high as low. MgO's was about 3 eV too low, and that of an oxide of Al and Ti 1.5 eV too high. So a change in the barrier for electrons between insulators was no better than predicting none.", "caveats": ["By our own rule, a cell is partly crystallised if its cations' strongest Bragg peak is over half a perfect crystal's. Glassy ones have 0.15 to 0.4 of it, and some lie between.", "The hybrid's gaps of these glasses can miss those of real films by about 2 eV either way. Silica's is 9.9 eV against a measured 8.9 (Afanas'ev and Stesmans, 2000), and MgO's barriers on GaN are 2.3 eV for holes and 0.1 for electrons, against a measured 1.2 and 2.8 (Supardan and colleagues, 2019)."], "quench_ps": 14.1, "partly_crystallised": false, "density_g_cm3": 4.588, "optical_permittivity_zz": 3.503, "gap_ev": {"r2scan": 3.996, "hse06": 4.978, "dielectric_dependent_pbe0": 6.026, "dielectric_dependent_pbe0_with_vibrations": 5.817}, "cations": {"B": {"anions_around": 3.5, "median_bond_angstrom": 1.447}, "Y": {"anions_around": 6.167, "median_bond_angstrom": 2.291}}, "largest_force_left_ev_angstrom": 0.044, "structure_from_learned_potential": {"lattice_angstrom": [[11.509, 0.0, 0.0], [0.0, 11.509, 0.0], [0.0, 0.0, 11.509]], "sites_fractional": [["B", 0.466, 0.4524, 0.2023], ["O", 0.334, 0.9578, 0.9873], ["O", 0.0323, 0.9822, 0.8056], ["Y", 0.3695, 0.5714, 0.7282], ["Y", 0.1998, 0.1108, 0.0925], ["Y", 0.4585, 0.1994, 0.2142], ["Y", 0.1348, 0.3523, 0.8893], ["Y", 0.6449, 0.6669, 0.6343], ["O", 0.8489, 0.8193, 0.051], ["O", 0.4495, 0.6797, 0.5829], ["O", 0.308, 0.4049, 0.8221], ["Y", 0.0345, 0.6506, 0.7516], ["O", 0.1882, 0.5686, 0.3833], ["Y", 0.6599, 0.0138, 0.7746], ["O", 0.2836, 0.2667, 0.1636], ["Y", 0.6982, 0.9617, 0.1276], ["Y", 0.3882, 0.1078, 0.8497], ["O", 0.8459, 0.5791, 0.9865], ["Y", 0.9713, 0.6623, 0.0811], ["Y", 0.1417, 0.105, 0.7013], ["O", 0.5595, 0.5167, 0.7271], ["O", 0.1488, 0.0478, 0.2871], ["Y", 0.8405, 0.2168, 0.2063], ["O", 0.8718, 0.046, 0.1337], ["Y", 0.9142, 0.9775, 0.9545], ["Y", 0.3497, 0.6677, 0.4217], ["O", 0.74, 0.546, 0.4961], ["O", 0.6318, 0.5916, 0.2787], ["Y", 0.8631, 0.466, 0.6508], ["Y", 0.6262, 0.4274, 0.3997], ["B", 0.4197, 0.9958, 0.075], ["O", 0.9616, 0.7903, 0.3343], ["Y", 0.9917, 0.9564, 0.2439], ["O", 0.4679, 0.9284, 0.515], ["Y", 0.7793, 0.7069, 0.3614], ["Y", 0.9031, 0.9302, 0.6464], ["O", 0.0198, 0.7935, 0.6277], ["Y", 0.0814, 0.719, 0.4712], ["O", 0.2359, 0.0955, 0.5208], ["O", 0.2478, 0.8153, 0.4824], ["Y", 0.0891, 0.1718, 0.4235], ["O", 0.7314, 0.0447, 0.5928], ["O", 0.1007, 0.4549, 0.0849], ["O", 0.7796, 0.3278, 0.3582], ["O", 0.986, 0.0952, 0.5862], ["Y", 0.3627, 0.8572, 0.6477], ["Y", 0.9257, 0.4542, 0.3692], ["O", 0.205, 0.1701, 0.9004], ["O", 0.0224, 0.3417, 0.2419], ["O", 0.4859, 0.957, 0.7877], ["O", 0.3353, 0.4146, 0.6128], ["O", 0.4006, 0.5517, 0.1907], ["Y", 0.5726, 0.3333, 0.6984], ["O", 0.4496, 0.1195, 0.3792], ["O", 0.1934, 0.6129, 0.6431], ["Y", 0.179, 0.8789, 0.8974], ["Y", 0.5267, 0.726, 0.1917], ["O", 0.18, 0.2973, 0.6956], ["O", 0.9113, 0.1077, 0.3573], ["O", 0.8671, 0.5752, 0.231], ["O", 0.444, 0.3908, 0.3081], ["O", 0.8134, 0.8969, 0.8067], ["O", 0.9818, 0.5608, 0.5185], ["O", 0.6073, 0.682, 0.0202], ["O", 0.3315, 0.7431, 0.8219], ["O", 0.0384, 0.2579, 0.053], ["Y", 0.761, 0.7234, 0.894], ["O", 0.7611, 0.3121, 0.6635], ["Y", 0.237, 0.4232, 0.2566], ["B", 0.05, 0.3524, 0.1229], ["O", 0.5132, 0.9069, 0.0821], ["Y", 0.3706, 0.2404, 0.5027], ["O", 0.6697, 0.8478, 0.2819], ["Y", 0.3249, 0.9687, 0.3709], ["O", 0.9771, 0.3295, 0.5103], ["O", 0.3972, 0.7961, 0.3008], ["O", 0.554, 0.3058, 0.5172], ["Y", 0.8298, 0.1995, 0.524], ["O", 0.2135, 0.3222, 0.4171], ["O", 0.5414, 0.3983, 0.127], ["Y", 0.6391, 0.2161, 0.001], ["O", 0.6126, 0.7729, 0.7857], ["O", 0.3631, 0.0257, 0.1818], ["O", 0.8251, 0.6328, 0.7336], ["O", 0.7693, 0.3338, 0.0716], ["Y", 0.6302, 0.9551, 0.4509], ["O", 0.023, 0.4581, 0.7612], ["O", 0.6537, 0.1392, 0.1881], ["B", 0.3026, 0.3368, 0.7136], ["O", 0.5795, 0.1894, 0.824], ["O", 0.3819, 0.2373, 0.704], ["Y", 0.1427, 0.4432, 0.5646], ["O", 0.4686, 0.1145, 0.0298], ["O", 0.0826, 0.9523, 0.0589], ["O", 0.0688, 0.7205, 0.9229], ["Y", 0.7179, 0.5126, 0.1073], ["O", 0.7303, 0.8074, 0.5187], ["O", 0.7248, 0.0527, 0.9543], ["Y", 0.481, 0.8081, 0.9119], ["O", 0.2628, 0.9764, 0.7523]]}, "structure_after_r2scan": {"lattice_angstrom": [[11.645, 0.104, 0.032], [0.104, 11.329, 0.074], [0.032, 0.074, 11.534]], "sites_fractional": [["B", 0.4621, 0.4577, 0.2173], ["O", 0.3378, 0.9558, 0.9874], ["O", 0.0328, 0.9882, 0.8042], ["Y", 0.3674, 0.5694, 0.7291], ["Y", 0.2021, 0.1134, 0.0935], ["Y", 0.4605, 0.2028, 0.2092], ["Y", 0.1384, 0.3516, 0.887], ["Y", 0.6445, 0.6615, 0.6378], ["O", 0.847, 0.8157, 0.0538], ["O", 0.4486, 0.6783, 0.5851], ["O", 0.3106, 0.4009, 0.82], ["Y", 0.0307, 0.6519, 0.7516], ["O", 0.1913, 0.5743, 0.3859], ["Y", 0.6591, 0.9982, 0.7704], ["O", 0.2857, 0.2727, 0.1626], ["Y", 0.7024, 0.9557, 0.1253], ["Y", 0.3896, 0.1067, 0.8475], ["O", 0.8477, 0.5728, 0.9881], ["Y", 0.971, 0.6545, 0.0824], ["Y", 0.1448, 0.1075, 0.6967], ["O", 0.5562, 0.5112, 0.7312], ["O", 0.1495, 0.0496, 0.2842], ["Y", 0.8363, 0.2175, 0.2027], ["O", 0.8721, 0.0462, 0.1294], ["Y", 0.9168, 0.9707, 0.9546], ["Y", 0.3521, 0.6665, 0.4233], ["O", 0.7441, 0.538, 0.4952], ["O", 0.6314, 0.5943, 0.2831], ["Y", 0.8669, 0.4597, 0.652], ["Y", 0.626, 0.4262, 0.3987], ["B", 0.4223, 0.9967, 0.0737], ["O", 0.9589, 0.7918, 0.3353], ["Y", 0.9937, 0.9584, 0.2425], ["O", 0.4643, 0.9367, 0.5188], ["Y", 0.7769, 0.7077, 0.3629], ["Y", 0.9121, 0.9391, 0.6534], ["O", 0.0161, 0.7943, 0.6251], ["Y", 0.0824, 0.7228, 0.4699], ["O", 0.2368, 0.099, 0.5164], ["O", 0.2491, 0.8166, 0.4835], ["Y", 0.0881, 0.1753, 0.4196], ["O", 0.7356, 0.0381, 0.5907], ["O", 0.0968, 0.4678, 0.0949], ["O", 0.778, 0.3258, 0.3558], ["O", 0.9904, 0.0995, 0.5823], ["Y", 0.3622, 0.8566, 0.6471], ["Y", 0.9197, 0.4556, 0.3722], ["O", 0.2066, 0.1687, 0.8997], ["O", 0.0181, 0.3427, 0.2436], ["O", 0.483, 0.9524, 0.7862], ["O", 0.3336, 0.4169, 0.6092], ["O", 0.3986, 0.5599, 0.2017], ["Y", 0.575, 0.3268, 0.6951], ["O", 0.4504, 0.1216, 0.374], ["O", 0.1903, 0.6145, 0.6478], ["Y", 0.1815, 0.8797, 0.8997], ["Y", 0.5274, 0.7306, 0.1953], ["O", 0.1829, 0.2991, 0.6944], ["O", 0.9136, 0.1081, 0.3533], ["O", 0.8627, 0.5747, 0.2303], ["O", 0.4348, 0.3945, 0.3212], ["O", 0.8202, 0.8896, 0.8074], ["O", 0.9824, 0.5637, 0.5177], ["O", 0.6113, 0.6792, 0.0242], ["O", 0.3335, 0.7402, 0.8263], ["O", 0.0461, 0.2672, 0.0531], ["Y", 0.7639, 0.7195, 0.8947], ["O", 0.7619, 0.3076, 0.6623], ["Y", 0.2345, 0.43, 0.2575], ["B", 0.0498, 0.3597, 0.1269], ["O", 0.5159, 0.9068, 0.081], ["Y", 0.3711, 0.2453, 0.4964], ["O", 0.6677, 0.8501, 0.2824], ["Y", 0.3244, 0.9724, 0.371], ["O", 0.9731, 0.3303, 0.5117], ["O", 0.4017, 0.8005, 0.3067], ["O", 0.5564, 0.3008, 0.5153], ["Y", 0.8292, 0.1974, 0.5196], ["O", 0.2085, 0.3266, 0.4158], ["O", 0.5423, 0.4029, 0.1479], ["Y", 0.642, 0.2083, 0.9928], ["O", 0.6175, 0.7761, 0.7872], ["O", 0.3648, 0.0276, 0.1794], ["O", 0.822, 0.6274, 0.7334], ["O", 0.7632, 0.3319, 0.0645], ["Y", 0.6242, 0.9562, 0.4498], ["O", 0.0237, 0.4563, 0.7616], ["O", 0.6546, 0.1376, 0.1814], ["B", 0.3042, 0.3362, 0.7094], ["O", 0.5794, 0.1797, 0.8181], ["O", 0.3827, 0.2348, 0.6977], ["Y", 0.142, 0.446, 0.5636], ["O", 0.4691, 0.1161, 0.0265], ["O", 0.0855, 0.9538, 0.0589], ["O", 0.0614, 0.7267, 0.9209], ["Y", 0.7156, 0.5136, 0.1089], ["O", 0.7097, 0.7985, 0.5151], ["O", 0.725, 0.0429, 0.9492], ["Y", 0.4815, 0.8048, 0.9134], ["O", 0.2618, 0.9753, 0.753]]}, "run_times": ["r²SCAN and HSE06 on the channel's crystal in our DFT code (4 atoms): 11 s on 16 vCPUs (Intel Xeon).", "melt, quench and vibrations of the glass with PET-MAD, 6 runs (100 atoms): 1,810 to 1,949 s each on 4 vCPUs (AMD EPYC).", "r²SCAN relaxation of the glass in our DFT code, 6 runs (100 atoms): 137 to 576 s each on 16 vCPUs (Intel Xeon).", "levels of the glass in our DFT code, once with HSE06 and twice with dielectric-dependent PBE0, 6 runs (100 atoms): 255 to 721 s each on 16 vCPUs (Intel Xeon).", "melt and quench of the insulator on the channel with PET-MAD, 10 runs (282 atoms): 1,181 to 2,729 s each on 16 vCPUs (AMD EPYC).", "r²SCAN relaxation of the stack in our DFT code, 10 runs (372 atoms): 343 to 1,846 s each on 16 vCPUs (Intel Xeon)."]}